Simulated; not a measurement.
{"formula": "NbNi3Si2", "space_group": "C2/m", "property": "Bader charges", "method": {"name": "r²SCAN, with Bader's analysis of the density", "program": "our DFT code", "known_error": "In our tests on over 100 crystals, our DFT code's and VASP's mean charges of an element differed by 0.01 e in the median, and by about 0.3 e at most, in perchlorates, where our DFT code's match a calculation with all the electrons."}, "notes": ["Sites are numbered by element in the order of the structure's list, and are given only where an element's atoms differ by 0.05 e or more.", "A Bader charge is not an oxidation state: in a salt it's usually smaller, and in an alloy it also counts how the atoms share the space.", "Our own script averages the atoms' charges, and gives any maximum of the density on a bond between two like atoms of a non-metal or metalloid to those atoms.", "Electrons between the atoms, as in an electride, count as an atom's unless the density has a maximum there."], "values": {"mean_charges_e": {"Nb": 1.3, "Ni": -0.57, "Si": 0.21}, "charges_of_unlike_sites_e": {"Nb1": 1.25, "Nb2": 1.32, "Ni1": -0.58, "Ni2": -0.5, "Ni3": -0.65, "Ni4": -0.64, "Ni5": -0.51, "Si1": 0.25, "Si2": 0.42, "Si3": -0.04}, "mean_basin_volumes_Å3": {"Nb": 14.2, "Ni": 12.1, "Si": 12.0}}, "structure": {"cell": {"a": 14.786, "b": 3.6, "c": 8.818, "beta": 108.13}, "sites": [["Nb", "2a", 0, 0, 0], ["Nb", "4i", 0.1505, 0, 0.6958], ["Ni", "2d", 0, 0.5, 0.5], ["Ni", "4i", 0.0398, 0, 0.3418], ["Ni", "4i", 0.2147, 0, 0.3945], ["Ni", "4i", 0.3175, 0, 0.0298], ["Ni", "4i", 0.3784, 0, 0.7984], ["Si", "4i", 0.1976, 0, 0.1341], ["Si", "4i", 0.3615, 0, 0.5402], ["Si", "4i", 0.4622, 0, 0.2083]], "relaxed_in": "r²SCAN", "starting_structure": "a calculated one from the Alexandria database"}, "ground_state": {"method": "r²SCAN", "program": "our DFT code", "energy_above_hull_meV_per_atom": 86, "magnetic_order": "none"}, "run_times": {"this_property": ["Our DFT code, r²SCAN single point with Bader charges (18 atoms, 450 k-points): 65 s on 16 vCPUs (Intel Xeon)."]}}